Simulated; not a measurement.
{"formula": "Y5P4Te", "space_group": "Immm", "property": "Bader charges", "method": {"name": "r²SCAN, with Bader's analysis of the density", "program": "our DFT code", "known_error": "In our tests on over 100 crystals, our DFT code's and VASP's mean charges of an element differed by 0.01 e in the median, and by about 0.3 e at most, in perchlorates, where our DFT code's match a calculation with all the electrons."}, "notes": ["A Bader charge is not an oxidation state: in a salt it's usually smaller, and in an alloy it also counts how the atoms share the space.", "Our own script averages the atoms' charges, and gives any maximum of the density on a bond between two like atoms of a non-metal or metalloid to those atoms.", "Electrons between the atoms, as in an electride, count as an atom's unless the density has a maximum there.", "The values leave out spin–orbit coupling."], "values": {"mean_charges_e": {"Y": 1.82, "P": -1.93, "Te": -1.39}, "mean_basin_volumes_Å3": {"Y": 15.4, "P": 31.8, "Te": 37.0}}, "structure": {"cell": {"a": 4.06, "b": 5.8, "c": 20.495}, "sites": [["Y", "2a", 0, 0, 0], ["Y", "4i", 0, 0, 0.1984], ["Y", "4i", 0, 0, 0.3864], ["P", "4j", 0.5, 0, 0.0998], ["P", "4j", 0.5, 0, 0.2962], ["Te", "2d", 0.5, 0, 0.5]], "relaxed_in": "r²SCAN", "starting_structure": "a calculated one from the Alexandria database"}, "ground_state": {"method": "r²SCAN", "program": "our DFT code", "energy_above_hull_meV_per_atom": 35, "magnetic_order": "none"}, "run_times": {"this_property": ["Our DFT code, r²SCAN single point with Bader charges (10 atoms, 392 k-points): 24 s on 4 vCPUs (AMD EPYC)."]}}